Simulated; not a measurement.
{"formula": "W(PO4)F", "space_group": "C2/c", "property": "lattice thermal conductivity", "of": {"temperature_K": 300}, "method": {"name": "the phonons' Boltzmann equation with three-phonon, four-phonon and isotope scattering but none by spins, and wave-like tunnelling between branches, on forces from r²SCAN+U", "program": "The DFT code, phono3py 4.13 and FourPhonon 1.3, with our own scripts for the force constants", "known_error": "In our test of r²SCAN near 300 K on 44 crystals that are bonded in three dimensions, it lay typically 13% above single crystals' measured values and 50% above polycrystals', and one in ten was off by a factor of 2. None of those was a metal or a magnet, or held hydrogen."}, "notes": ["The crystal is taken as perfectly ordered, and any mixing of its elements on one kind of site, as in a solid solution, would usually lower the conductivity, and greatly if their masses differ widely.", "The conductivity is a mean over directions, for the perfect lattice as it is at 0 K, whether or not that survives to this temperature.", "The force constants were fitted to the forces in 50 randomly displaced supercells, with Born charges found by perturbation theory with PBEsol+U, on the crystal as relaxed in that, with a U of 6.2 eV on W.", "The forces are those of the antiferromagnetic state that was calculated, at 0 K. Heat that the spins carry is left out, and so is their scattering of phonons. That scattering would lower the lattice's part, above all where the spins are disordered. In our test at 300 K, MnF₂, MnO and MnTe, and NiO and Fe₂O₃ with a U, came out at 0.7 to 1.4 times their measured conductivities, but Cr₂O₃ at 3.4 times.", "The strongest bonds set the cubic forces' share, which says little of a loosely held atom.", "The carriers' medians are weighted by the heat that each mode carries, and that of the free path needn't be the product of the other two. These medians follow whichever modes still carry the heat, so more scattering can raise them.", "Branches are counted from the lowest at each wavevector.", "The phonons' mesh has 490 wavevectors, and a listed mode's share of the heat is that of all its equivalent wavevectors together. The modes nearest Γ also stand for the longer waves that the mesh misses, so their shares, and those of the lowest frequencies, depend on the mesh. The four-phonon rates are sampled at random, so the lifetime and share of a mode that is scattered mostly that way can be far off.", "Tunnelling between branches is in the conductivity, and is left out of the shares of the heat and of the medians.", "An element's sites are numbered in the order in which the structure lists them.", "The heat capacity and the diffusivity too are the vibrations' alone.", "Wavevectors q are in the reciprocal axes of the conventional cell.", "The values leave out spin–orbit coupling.", "The remaining notes are on the crystal's structure and ground state.", "The gap in r²SCAN+U may be too narrow, but a U on Mo or W can also open a gap in a crystal that is really a metal.", "The magnetic orders were compared without spin–orbit coupling, which is strong on W, and can change which is lowest.", "r²SCAN+U can choose the wrong magnetic order, or give one to a crystal that really has none."], "caution": "The crystal's structure or ground state is in some doubt; see the notes after the results.", "structure": {"cell": {"a": 7.1, "b": 7.883, "c": 7.542, "beta": 116.7}, "sites": [["W", "4c", 0.25, 0.25, 0], ["P", "4e", 0, 0.0899, 0.25], ["O", "8f", 0.048, 0.203, 0.1107], ["O", "8f", 0.193, 0.0203, 0.875], ["F", "4e", 0, 0.6566, 0.25]], "relaxed_in": "r²SCAN+U (U = 3 eV on W)", "starting_structure": "a calculated one from the Alexandria database"}, "values": {"conductivity_W_per_m_K": 3.6, "conductivity_by_axis_W_per_m_K": {"a": 3.8, "b": 2.9, "c": 3.9}, "principal_conductivities_W_per_m_K": [2.9, 3.8, 4.1], "isotopically_pure_conductivity_W_per_m_K": 3.6, "conductivity_in_100_nm_grains_W_per_m_K": 2.9, "conductivity_by_axis_within_one_100_nm_grain_W_per_m_K": {"a": 3.1, "b": 2.3, "c": 3.2}, "frequency_below_which_heat_is_carried_in_100_nm_grains_cm-1": {"50%": 69, "90%": 276}, "percent_of_heat_by_the_lowest_three_branches_in_100_nm_grains": 63, "lattice_thermal_diffusivity_mm2_per_s": 1.7, "isochoric_heat_capacity_MJ_per_m3_K": 2.08, "heat_carriers": {"median_free_path_nm": 14, "median_speed_km_per_s": 2.4, "median_lifetime_ps": 6.3, "percent_of_heat_capacity_that_carries_half_the_heat": 2.3}, "frequency_below_which_heat_is_carried_cm-1": {"50%": 60, "90%": 234}, "percent_of_heat_by_frequency_cm-1": {"0 to 50": 40, "50 to 100": 35, "100 to 150": 9, "150 to 200": 4, "200 to 250": 2, "250 to 300": 3, "300 to 350": 2, "over 350": 5}, "percent_of_heat_by_branch": {"1": 20, "2": 28, "3": 22, "4": 5, "5": 4, "6": 3, "7 to 42": 18}, "modes_that_carry_the_most_heat": [{"branch": 3, "at": "q = (0, 0, 1/7)", "equivalent_wavevectors": 2, "frequency_cm-1": 30, "speed_km_per_s": 4.4, "lifetime_ps": 34, "percent_of_heat": 2.9}, {"branch": 2, "at": "q = (0, 0, 1/7)", "equivalent_wavevectors": 2, "frequency_cm-1": 23, "speed_km_per_s": 4.3, "lifetime_ps": 30, "percent_of_heat": 2.4}, {"branch": 2, "at": "q = (1/7, 0, 0)", "equivalent_wavevectors": 2, "frequency_cm-1": 24, "speed_km_per_s": 4.3, "lifetime_ps": 25, "percent_of_heat": 2.2}, {"branch": 3, "at": "q = (1/7, 0, 0)", "equivalent_wavevectors": 2, "frequency_cm-1": 31, "speed_km_per_s": 4.5, "lifetime_ps": 22, "percent_of_heat": 2.0}, {"branch": 3, "at": "q = (0, 1/5, 0)", "equivalent_wavevectors": 2, "frequency_cm-1": 38, "speed_km_per_s": 4.0, "lifetime_ps": 19, "percent_of_heat": 1.9}, {"branch": 2, "at": "q = (1/7, 1/5, 0)", "equivalent_wavevectors": 4, "frequency_cm-1": 32, "speed_km_per_s": 3.2, "lifetime_ps": 20, "percent_of_heat": 1.9}, {"branch": 2, "at": "q = (0, 1/5, 0)", "equivalent_wavevectors": 2, "frequency_cm-1": 28, "speed_km_per_s": 3.0, "lifetime_ps": 29, "percent_of_heat": 1.6}, {"branch": 2, "at": "q = (0, 1/5, 1/7)", "equivalent_wavevectors": 4, "frequency_cm-1": 37, "speed_km_per_s": 3.2, "lifetime_ps": 16, "percent_of_heat": 1.4}], "heat_capacity_weighted_anharmonic_linewidth_percent_of_frequency": 2.4, "cubic_forces_at_classical_thermal_displacements_percent_of_harmonic": 14, "four_phonon_percent_of_heat_carrying_phonons_scattering": 25, "tunnelling_percent_of_conductivity": 7}, "ground_state": {"method": "r²SCAN+U", "program": "dft", "energy_above_hull_meV_per_atom": 0, "magnetic_order": "antiferromagnetic"}, "notes_on_the_results": {"notes": ["The direction of the lowest principal value lies along b.", "The conductivity would be 42% higher without four-phonon scattering, and 4% lower in the relaxation-time approximation.", "Our own correction for the longest sound waves, which phono3py's mesh samples poorly, gives 10% of the conductivity.", "The grains' walls are taken to scatter every phonon. The conductivity in grains includes 0.24 W/(m K) of tunnelling, which was calculated again with the walls' scattering added to the modes' widths. The values by axis within one grain include tunnelling.", "Tunnelling isn't calculated again for the mean values without four-phonon scattering and with one isotope of each element, but is held at 0.23 W/(m K).", "By the fitted force constants, the lowest optical mode at Γ is 42 cm⁻¹, with 79% of its kinetic energy on O (49% on O1 and 29% on O2) and 12% on P; and the lowest mode of the waves that double the cell, at q = (1/2, 1/2, 0), is 40 cm⁻¹, with 53% of its kinetic energy on O (30% on O1 and 24% on O2) and 37% on W. Under 40 cm⁻¹ the fit can be off by tens of cm⁻¹, and can hide a weak instability. A mode can be low because its atoms are heavy, so these shares needn't show which atom is held most loosely.", "A separate calculation of its harmonic spectrum, by frozen waves, found no imaginary mode at its own wavevectors.", "The remaining notes are on the crystal's structure and ground state.", "The crystal's relaxation began in space group P-1 with 14 atoms in the primitive cell, and ended within 0.03 Å of the higher symmetry of space group C2/c.", "In rougher runs, whose k-points may differ, another magnetic order lies only 2.8 meV per W above the one that is given, and has a gap in r²SCAN+U that is about 0.3 eV narrower."]}, "run_times": {"this_property": ["Drawing of randomly displaced supercells: 2 s on 4 vCPUs (AMD EPYC).", "r²SCAN+U single point, 54 runs (spin-polarised): from 28 s (84 atoms, 4 k-points) to 2.4 min (140 atoms, 2×2×2 k-mesh) on 16 vCPUs, summing to 56 min.", "PBEsol+U single point, 2 runs (28 atoms, 24 k-points, spin-polarised): 8 to 9 s each on 16 vCPUs (AMD EPYC).", "PBEsol+U search for the lowest filling of the orbitals (28 atoms, 8 k-points, spin-polarised, light settings): 74 s on 4 vCPUs (AMD EPYC).", "PBEsol+U relaxation, 2 runs (28 atoms, spin-polarised): 20 s (24 k-points, 8 steps) and 27 s (120 k-points, 2 steps) on 16 vCPUs (AMD EPYC).", "PBEsol+U single point with band energies, 2 runs (28 atoms, 120 k-points, spin-polarised): 22 s (bands at 15 k-points) and 55 s (bands at 140 k-points) on 16 vCPUs (AMD EPYC).", "PBEsol+U DFPT permittivity and Born charges with their ground state (28 atoms, 24 k-points, further k-points of its own for the field's response, spin-polarised): 61 s on 16 vCPUs (AMD EPYC).", "phono3py and FourPhonon, phonon Boltzmann transport with three-phonon scattering and randomly sampled four-phonon processes, after a fit of force constants to given forces (14 atoms, 490 three-phonon q-points): 5.1 min on 16 vCPUs (AMD EPYC).", "Together these used 17 vCPU-hours."]}}